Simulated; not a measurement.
{"formula": "Pd5Te2", "space_group": "C2/c", "property": "plasma frequency and Fermi velocity", "method": {"name": "r²SCAN", "program": "The DFT code and BoltzTraP2 26.3.1", "known_error": "In our tests on 28 metals, its plasma frequencies missed the measured ones by 13% in the median and were mostly too high, most of all in the magnets Fe and FeSn, at 1.7 and 2.6 times the measured."}, "notes": ["BoltzTraP2 interpolated the bands from 239 irreducible k-points. The sums over the Fermi surface are at 300 K, without spin–orbit coupling. The plasma frequency is Drude's, unscreened. All electrons are taken to have one mean free path λ, which isn't calculated. Correlations that make electrons heavier are left out."], "caution": "The crystal's structure or ground state is in some doubt; see the notes after the results.", "structure": {"cell": {"a": 12.973, "b": 4.907, "c": 8.028, "beta": 93.43}, "sites": [["Pd", "4e", 0, 0.1207, 0.25], ["Pd", "8f", 0.0729, 0.389, 0.8931], ["Pd", "8f", 0.2096, 0.2849, 0.1735], ["Te", "8f", 0.1288, 0.2065, 0.6014]], "relaxed_in": "r²SCAN", "starting_structure": "a calculated one from the Alexandria database"}, "values": {"plasma_frequency_eV": 3.06, "rms_fermi_velocity_1e5_m_per_s": 4.25, "resistivity_times_mean_free_path_1e-16_ohm_m2": 23.1, "lowest_plasma_frequency_eV": 2.96, "highest_plasma_frequency_eV": 3.13, "resistivity_times_mean_free_path_along_best_axis_1e-16_ohm_m2": 22.1, "resistivity_times_mean_free_path_along_worst_axis_1e-16_ohm_m2": 24.3}, "ground_state": {"method": "r²SCAN", "program": "dft", "energy_above_hull_meV_per_atom": 40, "magnetic_order": "none"}, "notes_on_the_results": {"notes": ["The plasma frequency is 3.13 eV at 25° from [101], 3.10 along b and 2.96 along [10−1], with a root mean square of 3.06. On their own k-mesh, these sums have 0.36 states per eV and atom at the Fermi level.", "The resistivity times λ is 22.1 × 10⁻¹⁶ Ω m² along b, 23.0 at 26° from [101] and 24.3 along [10−1], with a harmonic mean of 23.1.", "The remaining notes are on the crystal's structure and ground state.", "Another structure of this formula, one from OQMD in space group C2/m, lies 8 meV per atom below the crystal."]}, "run_times": {"this_property": ["r²SCAN single point with band energies, 3 runs (14 atoms, 200 k-points): from 18 s (bands at 85 k-points) to 39 s (bands at 320 k-points) on 16 vCPUs (AMD EPYC), summing to 83 s.", "BoltzTraP2, band interpolation and Boltzmann transport, 2 runs (14 atoms, 7 bands): 2 s (85 irreducible k-points) and 3 s (239 irreducible k-points) on 4 vCPUs (AMD EPYC).", "Together these used 22 vCPU-minutes."]}}